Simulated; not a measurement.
{"formula": "SrCuSn3", "space_group": "Cmcm", "property": "Bader charges", "method": {"name": "r²SCAN, with Bader's analysis of the density", "program": "our DFT code", "known_error": "In our tests on over 100 crystals, our DFT code's and VASP's mean charges of an element differed by 0.01 e in the median, and by about 0.3 e at most, in perchlorates, where our DFT code's match a calculation with all the electrons."}, "notes": ["Sites are numbered by element in the order of the structure's list, and are given only where an element's atoms differ by 0.05 e or more.", "A Bader charge is not an oxidation state: in a salt it's usually smaller, and in an alloy it also counts how the atoms share the space.", "Our own script averages the atoms' charges, and gives any maximum of the density on a bond between two like atoms of a non-metal or metalloid to those atoms.", "Electrons between the atoms, as in an electride, count as an atom's unless the density has a maximum there.", "The values leave out spin–orbit coupling.", "The remaining notes are on the crystal's structure and ground state.", "r²SCAN puts grey tin, the reference for Sn, about 0.1 eV per atom too far below white tin, the metal (against the real difference in Mehl et al., arXiv:2010.07168). So a metal's formation energy can be about 0.1 eV too high for each Sn atom, as our fit to measured intermetallics also finds, with a wide scatter. That changes its energy above the hull only where elemental Sn is a competing phase."], "values": {"mean_charges_e": {"Sr": 1.37, "Cu": -0.38, "Sn": -0.33}, "charges_of_unlike_sites_e": {"Sn1": -0.76, "Sn2": -0.13, "Sn3": -0.1}, "mean_basin_volumes_Å3": {"Sr": 20.2, "Cu": 18.0, "Sn": 30.8}}, "structure": {"cell": {"a": 4.658, "b": 24.393, "c": 4.594}, "sites": [["Sr", "4c", 0, 0.0816, 0.25], ["Cu", "4c", 0, 0.3613, 0.25], ["Sn", "4c", 0, 0.4659, 0.25], ["Sn", "4c", 0, 0.6908, 0.25], ["Sn", "4c", 0, 0.8079, 0.25]], "relaxed_in": "r²SCAN", "starting_structure": "a calculated one from the Alexandria database"}, "ground_state": {"method": "r²SCAN", "program": "our DFT code", "energy_above_hull_meV_per_atom": 8, "magnetic_order": "none"}, "run_times": {"this_property": ["Our DFT code, r²SCAN single point with Bader charges (10 atoms, 336 k-points): 34 s on 4 vCPUs (AMD EPYC)."]}}